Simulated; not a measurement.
{"formula": "Hg3CdS4", "space_group": "Pmn2_1", "property": "point defect", "of": {"defect": "interstitial S"}, "method": {"name": "r²SCAN+rVV10 supercell at one k-point, searched from several starting structures in PBEsol, corrected for its size, and set against HSE06's band edges", "program": "VASP 6.6.1, with our DFT code for the band edges and the permittivity, and pydefect 0.10.1 for the correction"}, "caution": "Some of these results are doubtful; see the notes after them.", "structure": {"cell": {"a": 8.323, "b": 7.209, "c": 6.791}, "sites": [["Hg", "2a", 0, 0.1672, 0], ["Hg", "4b", 0.2497, 0.3333, 0.4999], ["Cd", "2a", 0, 0.8327, 0.4997], ["S", "2a", 0, 0.1641, 0.6231], ["S", "2a", 0, 0.8332, 0.1262], ["S", "4b", 0.2486, 0.6673, 0.6229]], "relaxed_in": "r²SCAN+rVV10", "starting_structure": "a calculated one from the Alexandria database"}, "values": {"host_band_gap_eV": 0.89, "stable_charges": [4, 2, 0], "further_charges_may_be_stable": true, "transition_levels": [{"charges": "+4/+2", "above_valence_band_eV": 0.02, "below_conduction_band_eV": 0.87}, {"charges": "+2/0", "above_valence_band_eV": 0.52, "below_conduction_band_eV": 0.37}], "formation_energy_with_fermi_level_at_valence_band_top_eV": {"+4": 0.04, "+3": 0.17, "+2": 0.09, "+1": 0.68, "0": 1.14}, "formation_energy_with_fermi_level_in_mid_gap_eV": 0.98, "growth_for_these_energies": {"favours_the_defect": "most", "chemical_potentials_from_elements_at_0_K_eV": {"S": 0.0}, "in_equilibrium_with": ["the phases into which the crystal would decompose, in its place", "elemental S"]}, "opposite_growth": {"chemical_potentials_from_elements_at_0_K_eV": {"S": -0.48}, "in_equilibrium_with": ["the phases into which the crystal would decompose, in its place", "elemental Hg", "solid HgS from the Materials Project"], "adds_to_formation_energy_eV": 0.48}, "capture_of_a_carrier": {"charge_before": 0, "captures": "hole", "zero_phonon_line_eV": 0.45, "relaxation_energy_eV": 0.32, "mean_phonon_energy_meV": 26, "huang_rhys_factor": null, "classical_barrier_to_nonradiative_capture_eV": 0.01, "emission_peak_if_radiative_eV": null, "emission_width_at_300_K_eV": null}}, "ground_state": {"method": "r²SCAN+rVV10", "program": "our DFT code", "energy_above_hull_meV_per_atom": 36, "magnetic_order": "none"}, "notes_on_the_results": {"notes": ["Charges from +4 to −2 were calculated, in a supercell of 48 atoms whose images lie 9.9 Å apart. There, at one mean-value k-point, away from Γ, VASP relaxed 23 defect structures with PBEsol, and then, with r²SCAN+rVV10, the best at each charge that the defect held. A relaxation stops, often at its first step in the second functional, once it is predicted to gain under 4 meV more in the first or 8 meV in the second, and that gain is counted. One that runs out of steps may have up to 50 meV left. The size correction (after Kumagai and Oba) uses a static permittivity of 15.6 to 16.8 by axis, from our DFT code's perturbation theory with r²SCAN. That functional gives this crystal a direct gap of only 0.31 eV, so the permittivity is a rough one, from a coarse k-mesh that avoids the points of high symmetry.", "Aligned by the mean electrostatic potential, HSE06's valence-band top lies 0.34 eV below r²SCAN+rVV10's, and its conduction-band bottom 0.29 eV above r²SCAN+rVV10's, whose gap is 0.26 eV with the supercell's settings. These values leave out spin–orbit coupling, which narrows the ground state's gap by 0.04 eV. Unless it is said below, a deep level stays put while those edges move, so its depth changes by that edge's shift.", "The level (+4/+2) takes more than one electron at once (negative U), and there the charge +3 lies 0.10 eV higher. The level (+2/0) takes more than one electron at once, but there the charge +1 lies 0.07 eV higher, so near that a negative U isn't shown.", "At a charge of 0, it has 1 S at 2.06 Å, and one S atom has moved 1.2 Å away from it. At a charge of +2, it has 2 S at 2.06 to 2.11 Å, and one Hg atom has moved 1.2 Å away from it. At a charge of +4, it has 3 S at 2.07 Å, and 2 Hg atoms have moved 0.9 to 1.0 Å away from it.", "These energies put the crystal 36 meV per atom above its competing phases of other formulas, so it is taken as level with them, which narrows the chemical potentials' range or fixes them.", "At a charge of 0 the defect can capture a hole from the valence-band top, which frees 0.45 eV. The atoms then move, by 8.9 amu^½ Å in mass-weighted distance, and give 0.32 eV to phonons, so the emission peaks at 0.14 eV. Of that relaxation, 0.09 eV is the correction for the cell's size, mostly for the ions' polarisation beyond it. The motion and its forces are only those within the cell. By the forces that set off that motion, the phonons' mean energy is 26 meV, and so the Huang–Rhys factor is 12. That makes the band 0.21 eV wide at half its height in the cold, and 0.31 eV at 300 K. The two states' parabolas cross 0.01 eV up, which is the classical barrier to capture without light. Any error in HSE06's gap passes into these energies. This capture is at the level (+1/0), 0.45 eV above the valence-band top and 0.44 eV below the conduction-band bottom. That isn't among the levels above, since the state at a charge of +1 misses being stable by 0.07 eV where it comes nearest. In that state, with one unpaired electron and 68% of the atoms' spin on two S, it has 1 S at 1.98 Å, and one S atom has moved 0.8 Å away from it. Stiff modes rule the phonons' mean energy, and far softer ones the atoms' motion, so that Huang–Rhys factor can't be trusted. By these energies so much of what the capture frees goes to phonons that it would hardly give light, so its peak and width are only for information. In our tests in GaN, this method's emission peaks were 0.15 to 0.9 eV too low.", "That near the valence-band top, and at so high a charge, (+4/+2) may not lie in the gap at all, given the error of the correction for the cell's size. The search stops at a charge of +4, though the defect has more electrons to lose. So a level may be missing, and the formation energy too high where the Fermi level is low.", "With the Fermi level at the valence-band top, the formation energy is 3.85 eV at a charge of −1 and 5.05 eV at −2. By these runs those charges are never stable, and in a larger cell the defect may not keep them.", "The size correction reaches 1.8 eV, so the energy at a charge of +4 is less sure. The level (+4/+2) lies inside r²SCAN's own valence band, and would leave the gap if it moved with that edge to HSE06's. Each charge's spin was chosen at a k-point that splits degenerate levels, and in PBEsol unless another came close there, so a higher one may be the true one. Only its likeliest places were calculated, so a lower one may have been missed. Only the nearest neighbours are listed, so longer bonds may be left out.", "Another form of this crystal is 1 meV per atom lower, so this one may be unstable to a distortion that this supercell can't hold.", "The remaining notes are on the crystal's structure and ground state.", "In r²SCAN+rVV10, a gap as narrow as this crystal's is often half the real one, or less."], "on_the_method": {"known_error": "This sort of defect wasn't checked systematically, but donors' levels deeper than 0.1 eV were 0.4 eV from measured ones on average, and anion vacancies' 0.6 eV; formation energies were 0.5 eV off for Schottky and Frenkel pairs, nearly all in halides, and a like calculation of neutral oxygen vacancies was 0.8 eV off."}}, "run_times": {"this_property": ["Our DFT code, r²SCAN single point, 2 runs (16 atoms): 17 s (24 k-points) and 50 s (96 k-points) on 4 vCPUs (AMD EPYC).", "Our DFT code, r²SCAN single point with band energies (16 atoms, 72 k-points, bands at 93 k-points): 28 s on 16 vCPUs (AMD EPYC).", "Our DFT code, r²SCAN single point with band energies (16 atoms, 72 k-points, bands at 4 k-points): 35 s on 4 vCPUs (AMD EPYC).", "Our DFT code, HSE06 single point (16 atoms, 54 k-points): 2.0 min on 32 vCPUs (AMD EPYC).", "Our DFT code, r²SCAN single point with band energies (16 atoms, 54 k-points, bands at 4 k-points): 30 s on 4 vCPUs (AMD EPYC).", "Our DFT code, r²SCAN DFPT permittivity and Born charges with their ground state (16 atoms, 24 k-points): 4.3 min on 16 vCPUs (AMD EPYC).", "Our DFT code, r²SCAN DFPT Γ-point phonons with their ground state (16 atoms, 24 k-points): 37 min on 16 vCPUs (AMD EPYC).", "pydefect, finite-size charge corrections, 26 runs: 2 to 3 s each on 4 vCPUs, summing to 54 s.", "Its runs, timed or not, include those on the perfect crystal, and any on an element, but not those behind its hull of competing phases."]}}